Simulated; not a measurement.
{"formula": "La2EuS4", "space_group": "I-42d", "property": "a calculation that gave no result", "of": {"calculation": "magnetocrystalline anisotropy", "settings": {"functional": "r2SCAN", "self-consistent": true}}, "method": {"name": "magnetocrystalline anisotropy, for the crystal as relaxed in r²SCAN", "program": "dft"}, "notes": ["The remaining notes are on the crystal's structure and ground state.", "r²SCAN can make the volume of a compound of divalent Eu 5% too small.", "r²SCAN puts europium's filled 4f states too high, so the real gap may be much wider than r²SCAN's.", "r²SCAN can choose the wrong magnetic order, or give one to a crystal that really has none."], "caution": "The crystal's structure or ground state is in some doubt; see the notes after the results.", "structure": {"cell": {"a": 8.772, "c": 8.726}, "sites": [["La", "8d", 0.3705, 0.25, 0.125], ["Eu", "4a", 0, 0, 0], ["S", "16e", 0.0737, 0.1763, 0.304]], "relaxed_in": "r²SCAN", "starting_structure": "a calculated one from the Alexandria database"}, "ground_state": {"method": "r²SCAN", "program": "dft", "energy_above_hull_meV_per_atom": 0, "magnetic_order": "ferromagnetic", "kind_of_order_is_decided_in_this_method": false}, "notes_on_the_results": {"notes": ["The anisotropy is not settled, since the spins' response to spin–orbit coupling comes out unstable. An unstable response may be the method's fault, or the calculated collinear order may be no minimum.", "The remaining notes are on the crystal's structure and ground state.", "Learned potentials relaxed some other structures of this formula and put them higher, and DFT didn't calculate them, so one may still be lower.", "The magnetic order is undecided, since the lowest states are too close to rank with confidence.", "The gap depends on the order: in r²SCAN and on the same k-points, another state, with opposed spins and no net moment, has a gap that is 0.10 eV wider."]}, "run_times": {"this_calculation": ["r²SCAN single point with force-theorem magnetic anisotropy, stopped by an error, 3 runs (14 atoms, 45 k-points, spin-polarised): 72 to 95 s each on 16 vCPUs (Intel Xeon), summing to 4.2 min."]}}